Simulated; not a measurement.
{"formula": "LiCrGe2O6", "space_group": "C2/c", "property": "refractive index and optical absorption", "method": {"name": "r²SCAN+U by independent particles, moved to HSE06's gap, without excitons, local fields, phonons or spin–orbit coupling", "program": "dft", "known_error": "We have no test on magnets, and in our tests on 54 other crystals with direct gaps over 1.2 eV, it missed the refractive index measured below the gap by 3% on average."}, "notes": ["In a magnet one shift for all transitions is crude, and those within an ion's own shell, which colour many such crystals, are missing.", "The onsets share the error of HSE06's gap. In our tests on 44 magnetic insulators of 3d metals, HSE06 missed the measured gap, mostly an edge of absorption, by 0.7 eV on average, and was usually too wide.", "Coordinates of k are in the reciprocal axes of the conventional cell.", "The remaining notes are on the crystal's structure and ground state.", "A real form can lie above another if it is made at high pressure or temperature. DFT can also misrank two forms, as r²SCAN puts rutile above anatase, and hcp Co above bcc.", "In our tests on oxides, the gap in r²SCAN with a U missed measured ones by 0.5 eV on average, and was about as often too wide as too narrow.", "r²SCAN+U can choose the wrong magnetic order, or give one to a crystal that really has none."], "caution": "The crystal's structure or ground state is in some doubt; see the notes after the results.", "structure": {"cell": {"a": 10.106, "b": 8.607, "c": 5.497, "beta": 111.09}, "sites": [["Li", "4e", 0, 0.2251, 0.25], ["Cr", "4e", 0, 0.5859, 0.25], ["Ge", "8f", 0.2092, 0.0953, 0.7497], ["O", "8f", 0.1039, 0.4094, 0.1415], ["O", "8f", 0.138, 0.0282, 0.4248], ["O", "8f", 0.1414, 0.2802, 0.7077]], "relaxed_in": "r²SCAN+U (U = 1 eV on Cr)", "starting_structure": "a calculated one from the Materials Project"}, "values": {"refractive_index_at_long_wavelengths": 1.82, "electronic_permittivity": 3.31, "refractive_index_at_589_nm": 1.85, "refractive_index_at_589_nm_by_polarisation": {"nearly perpendicular to the ab plane": 1.83, "along b": 1.85, "at 8° from a": 1.86}, "birefringence_at_long_wavelengths": 0.025, "birefringence_at_589_nm": 0.027, "abbe_number": 42, "onset_of_direct_absorption_at_1_per_μm_eV": 4.75, "onset_above_band_gap_eV": 0.17, "onset_of_direct_absorption_at_10_per_μm_eV": 6.26, "direct_absorption_at_589_nm_per_μm": 0, "efficiency_of_an_ideal_solar_cell_0.5_μm_thick_by_direct_absorption_percent": 0.0}, "ground_state": {"method": "r²SCAN+U", "program": "dft", "energy_above_hull_meV_per_atom": 43, "magnetic_order": "ferromagnetic", "kind_of_order_is_decided_in_this_method": false}, "notes_on_the_results": {"notes": ["Every transition is moved up by 1.55 eV, which makes the least direct gap 4.75 eV, as in HSE06. The band gap in HSE06 is 4.59 eV, and without phonons nothing is absorbed between the two.", "The transition across r²SCAN+U's least direct gap, at a point near k = (0.33, 0.34, 0.25), is weak: its Kane energy 2|p|²/m is 0.06 eV, as a mean over polarisations. The first transition at that point whose mean Kane energy is 1 eV or more lies 2.35 eV higher.", "Some polarisation reaches 1 per μm at 4.75 eV, and at 4.94 eV all of them do, a spread of 0.19 eV. The first polarisation lies along b and the last at 20° from c, 90° apart.", "Up to 12 eV, the mean ε₂, smoothed, has peaks of 0.49 at 5.4 eV and 3.8 at 8.1 eV.", "The remaining notes are on the crystal's structure and ground state.", "Another structure of this formula, a measured one (COD 2016855) in space group P2_1/c, lies 14 meV per atom below the crystal.", "The magnetic order is undecided, since the lowest states are too close to rank with confidence.", "The gap depends on the order: in r²SCAN+U and on the same k-points, another state, with opposed spins and no net moment, has a gap that is 0.12 eV wider."]}, "run_times": {"this_property": ["HSE06 single point with band energies (20 atoms, 30 k-points, bands at 7 k-points, spin-polarised): 43 s on 16 vCPUs (AMD EPYC).", "r²SCAN+U single point with independent-particle optics, 2 runs (20 atoms, 256 k-points, spin-polarised): 61 s (1 k-point for the optics, 40 empty bands) and 9.1 min (63 empty bands) on 16 vCPUs (AMD EPYC).", "Together these used 2.9 vCPU-hours."]}}